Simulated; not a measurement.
{"formula": "VPd2Pt6", "space_group": "C2/m", "property": "relaxed structure and formation energy", "method": {"name": "r²SCAN", "program": "dft", "known_error": "On magnetic metals in our tests, it missed measured formation enthalpies by 0.08 eV per atom and volumes by 2% on average. Its competing phases and elements may have used any of our builds. Put on one zero, their energies agreed within 0.13 meV per atom in nine of ten, but about one magnetic run in fifty ended in another state."}, "notes": ["A learned potential took the relaxation's first steps, and DFT finished it. No distortion of lower symmetry was looked for, except any that an order of spins or orbitals brings, so the crystal may be unstable against one.", "The values with spin–orbit coupling rest on a further run, with no atom moved and the spins started along c. All the others leave it out.", "The hull is built from a list of measured and predicted phases of these elements, in the same method. Most of those were relaxed by a learned potential and then loosely by DFT, which in a few left the potential's cell as it was.", "In our tests the cohesive energies of 22 transition metals missed by 0.4 eV per atom on average, and a compound carries its elements' errors in proportion.", "The states at the Fermi level are averaged over about 0.1 eV.", "A label such as Pt1 counts that element's sites, in the structure's order.", "The formation energy is relative to bcc V, fcc Pd (ferromagnetic in r²SCAN, unlike the real metal; the moments lower that metal by about 10 meV per Pd atom) and fcc Pt.", "Our list of phases has no other structure of this formula, so none was compared.", "r²SCAN can give a metal moments that are too large, or that the real one lacks, and can choose the wrong order."], "structure": {"cell": {"a": 12.053, "b": 2.774, "c": 8.277, "beta": 103.13}, "sites": [["V", "2a", 0, 0, 0], ["Pd", "4i", 0.3395, 0, 0.7824], ["Pt", "4i", 0.0036, 0, 0.6765], ["Pt", "4i", 0.3341, 0, 0.4466], ["Pt", "4i", 0.3362, 0, 0.1055]], "relaxed_in": "r²SCAN", "before_relaxation": {"source": "a calculated one from the Alexandria database", "space_group": "C2/m", "cell": {"a": 12.148, "b": 2.78, "c": 8.353, "beta": 103.03}, "sites": [["V", "2a", 0, 0, 0], ["Pd", "4i", 0.3391, 0, 0.7834], ["Pt", "4i", 0.0027, 0, 0.6756], ["Pt", "4i", 0.3338, 0, 0.4458], ["Pt", "4i", 0.3376, 0, 0.1053]]}}, "values": {"formation_energy_eV_per_atom": -0.231, "energy_above_hull_meV_per_atom": 58, "cohesive_energy_eV_per_atom": 5.45, "band_gap_eV": 0.0, "states_at_fermi_level_per_eV_per_atom": 1.07, "unenhanced_sommerfeld_coefficient_mJ_per_K2_per_mol_of_atoms": 2.51, "density_g_per_cm3": 17.68, "volume_Å3_per_atom": 14.97, "magnetic_order": "antiferromagnetic", "kind_of_order_is_decided_in_this_method": true, "net_moment_μB_per_formula_unit": 0.0, "formation_energy_with_spin_orbit_eV_per_atom": -0.222, "band_gap_with_spin_orbit_eV": 0.0, "states_at_fermi_level_with_spin_orbit_per_eV_per_atom": 1.01, "dimensions_of_bonding": 3, "is_polar": false, "nearest_neighbours_Å": {"Pd–Pt": 2.68, "V–Pt": 2.69, "Pt–Pt": 2.71}, "neighbours": {"V": "6 Pt (2 at 2.69 and 4 at 2.71 Å), 4 Pd at 2.71 Å and 2 V at 2.77 Å [cuboctahedron]", "Pd": "8 Pt at 2.68 to 2.86 Å, 2 V at 2.71 Å and 2 Pd at 2.77 Å [cuboctahedron]", "Pt1": "1 V at 2.69 Å, 9 Pt at 2.71 to 2.90 Å and 2 Pd at 2.72 Å [cuboctahedron]", "Pt2": "9 Pt at 2.76 to 2.83 Å and 3 Pd (1 at 2.76 and 2 at 2.85 Å) [cuboctahedron]", "Pt3": "3 Pd (1 at 2.68 and 2 at 2.86 Å), 7 Pt at 2.71 to 2.83 Å and 2 V at 2.71 Å [cuboctahedron]"}, "lowest_mixture_of_other_formulas": [{"formula": "VPdPt6", "space_group": "P4/mmm", "share_of_atoms": 0.667, "formation_energy_eV_per_atom": -0.323, "structure_is_from": "Alexandria"}, {"formula": "VPd5Pt6", "space_group": "Cmmm", "share_of_atoms": 0.333, "formation_energy_eV_per_atom": -0.221, "structure_is_by_analogy": true}], "energy_above_that_mixture_meV_per_atom": 58}, "run_times": {"relaxation_and_ground_state": ["The learned potential PET-OMat, first guess at the structure, which DFT may not use (9 atoms): 10 s on 4 vCPUs (AMD EPYC).", "r²SCAN single point, 2 runs (9 atoms): 25 s (270 k-points, light settings) and 27 s (80 k-points, spin-polarised) on 4 vCPUs (Intel Xeon).", "r²SCAN single point, 16 runs (spin-polarised): from 18 s (9 atoms, 400 k-points, light settings) to 2.9 min (36 atoms, 100 k-points, light settings) on 16 vCPUs (Intel Xeon), summing to 16 min.", "r²SCAN relaxation, 3 runs (spin-polarised): from 48 s (9 atoms, 300 k-points, 5 steps) to 3.1 min (18 atoms, 350 k-points, 4 steps) on 16 vCPUs (Intel Xeon), summing to 5.4 min.", "r²SCAN single point with band energies, 2 runs (18 atoms, 350 k-points, bands at 233 k-points, spin-polarised): 3.2 to 4.6 min each on 16 vCPUs (Intel Xeon).", "r²SCAN single point with density of states (18 atoms, 72 k-points, 576-point k-mesh for the density of states, spin-polarised): 1.7 min on 16 vCPUs (Intel Xeon).", "r²SCAN+SOC single point with density of states (18 atoms, 72 k-points, 576-point k-mesh for the density of states): 11 min on 16 vCPUs (Intel Xeon).", "Together these used 11 vCPU-hours."]}}